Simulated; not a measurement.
{"formula": "SrCaS2", "space_group": "P4/nmm", "property": "lattice thermal conductivity", "of": {"temperature_K": 300}, "method": {"name": "the phonons' Boltzmann equation with three-phonon, four-phonon and isotope scattering, and wave-like tunnelling between branches, on forces from r²SCAN+rVV10", "program": "The DFT code, phono3py 4.13 and FourPhonon 1.3, with our own scripts for the force constants", "known_error": "In our test of r²SCAN near 300 K on 44 crystals that are bonded in three dimensions, it lay typically 13% above single crystals' measured values and 50% above polycrystals', and one in ten was off by a factor of 2."}, "notes": ["Sr and Ca are ordered here on sites with like surroundings, over which a real sample may mix them at random. The conductivity is the ordered model's. Scattering by disorder is left out, so the disordered alloy's may be several times lower, above all where it mixes unlike masses.", "The conductivity is a mean over directions, for the perfect lattice as it is at 0 K, whether or not that survives to this temperature.", "The force constants were fitted to the forces in 90 randomly displaced supercells, with Born charges found by perturbation theory with r²SCAN.", "The strongest bonds set the cubic forces' share, which says little of a loosely held atom.", "The carriers' medians are weighted by the heat that each mode carries, and that of the free path needn't be the product of the other two. These medians follow whichever modes still carry the heat, so more scattering can raise them.", "Branches are counted from the lowest at each wavevector.", "The phonons' mesh has 1,445 wavevectors, and a listed mode's share of the heat is that of all its equivalent wavevectors together. The modes nearest Γ also stand for the longer waves that the mesh misses, so their shares, and those of the lowest frequencies, depend on the mesh.", "Tunnelling between branches is in the conductivity, and is left out of the shares of the heat and of the medians.", "The grains' walls are taken to scatter every phonon. The values by axis within one grain include tunnelling.", "An element's sites are numbered in the order in which the structure lists them.", "Wavevectors q are in the reciprocal axes of the conventional cell.", "The remaining notes are on the crystal's structure and ground state.", "The gap in r²SCAN+rVV10 is typically 20 to 30% too narrow, by our tests."], "caution": "The crystal's structure or ground state is in some doubt; see the notes after the results.", "structure": {"origin_choice": 2, "cell": {"a": 4.149, "c": 11.676}, "sites": [["Sr", "2c", 0.25, 0.25, 0.1288], ["Ca", "2c", 0.25, 0.25, 0.6211], ["S", "2c", 0.25, 0.25, 0.3813], ["S", "2c", 0.25, 0.25, 0.8683]], "relaxed_in": "r²SCAN+rVV10", "starting_structure": "a calculated one from the Open Quantum Materials Database"}, "values": {"conductivity_W_per_m_K": 10, "conductivity_by_axis_W_per_m_K": {"a": 12, "b": 12, "c": 7.1}, "isotopically_pure_conductivity_W_per_m_K": 10, "conductivity_in_100_nm_grains_W_per_m_K": 6.0, "conductivity_by_axis_within_one_100_nm_grain_W_per_m_K": {"a": 7.2, "b": 7.2, "c": 3.6}, "frequency_below_which_heat_is_carried_in_100_nm_grains_cm-1": {"50%": 98, "90%": 164}, "percent_of_heat_by_the_lowest_three_branches_in_100_nm_grains": 46, "lattice_thermal_diffusivity_mm2_per_s": 6.7, "isochoric_heat_capacity_MJ_per_m3_K": 1.54, "heat_carriers": {"median_free_path_nm": 37, "median_speed_km_per_s": 2.9, "median_lifetime_ps": 12, "percent_of_heat_capacity_that_carries_half_the_heat": 2.4}, "frequency_below_which_heat_is_carried_cm-1": {"50%": 73, "90%": 146}, "percent_of_heat_by_frequency_cm-1": {"0 to 20": 14, "20 to 40": 15, "40 to 60": 12, "60 to 80": 13, "80 to 100": 15, "100 to 120": 11, "120 to 140": 9, "140 to 160": 5, "160 to 180": 3, "over 180": 4}, "percent_of_heat_by_branch": {"1": 33, "2": 16, "3": 14, "4": 6, "5": 6, "6": 5, "7 to 24": 20}, "modes_that_carry_the_most_heat": [{"branch": 1, "at": "q = (1/17, 0, 0)", "equivalent_wavevectors": 4, "frequency_cm-1": 15, "speed_km_per_s": 3.1, "lifetime_ps": 690, "percent_of_heat": 6.2}, {"branch": 1, "at": "q = (1/17, 1/17, 1/5)", "equivalent_wavevectors": 8, "frequency_cm-1": 27, "speed_km_per_s": 3.0, "lifetime_ps": 210, "percent_of_heat": 3.1}, {"branch": 2, "at": "q = (1/17, 1/17, 0)", "equivalent_wavevectors": 4, "frequency_cm-1": 20, "speed_km_per_s": 3.0, "lifetime_ps": 360, "percent_of_heat": 2.7}, {"branch": 2, "at": "q = (0, 0, 1/5)", "equivalent_wavevectors": 2, "frequency_cm-1": 18, "speed_km_per_s": 3.1, "lifetime_ps": 440, "percent_of_heat": 2.5}, {"branch": 1, "at": "q = (0, 0, 1/5)", "equivalent_wavevectors": 2, "frequency_cm-1": 18, "speed_km_per_s": 3.1, "lifetime_ps": 440, "percent_of_heat": 2.5}, {"branch": 1, "at": "q = (1/17, 1/17, 0)", "equivalent_wavevectors": 4, "frequency_cm-1": 20, "speed_km_per_s": 2.9, "lifetime_ps": 290, "percent_of_heat": 2.1}, {"branch": 1, "at": "q = (2/17, 1/17, 0)", "equivalent_wavevectors": 8, "frequency_cm-1": 32, "speed_km_per_s": 2.9, "lifetime_ps": 140, "percent_of_heat": 1.6}, {"branch": 3, "at": "q = (1/17, 0, 0)", "equivalent_wavevectors": 4, "frequency_cm-1": 27, "speed_km_per_s": 5.7, "lifetime_ps": 52, "percent_of_heat": 1.6}], "heat_capacity_weighted_anharmonic_linewidth_percent_of_frequency": 1.0, "cubic_forces_at_classical_thermal_displacements_percent_of_harmonic": 17, "four_phonon_percent_of_heat_carrying_phonons_scattering": 9, "tunnelling_percent_of_conductivity": 1}, "ground_state": {"method": "r²SCAN+rVV10", "program": "dft", "energy_above_hull_meV_per_atom": 23, "magnetic_order": "none"}, "notes_on_the_results": {"notes": ["The conductivity would be 14% higher without four-phonon scattering, and unchanged in the relaxation-time approximation.", "Our own correction for the longest sound waves, which phono3py's mesh samples poorly, gives 9% of the conductivity.", "By the fitted force constants, the lowest optical mode at Γ is 71 cm⁻¹, moving the atoms mostly perpendicular to c, with 68% of its kinetic energy on Sr and 25% on S (20% on S2); and the lowest mode of the waves that double the cell, at Z, is 41 cm⁻¹, moving the atoms mostly perpendicular to c, with 70% of its kinetic energy on Sr and 26% on S (23% on S2). A mode can be low because its atoms are heavy, so these shares needn't show which atom is held most loosely.", "A separate calculation of its harmonic spectrum, by frozen waves, found no imaginary mode at its own wavevectors.", "The remaining notes are on the crystal's structure and ground state.", "Another structure of this formula, one from Alexandria in space group R-3m, lies 10 meV per atom below the crystal."]}, "run_times": {"this_property": ["Drawing of randomly displaced supercells: 2 s on 4 vCPUs (Intel Xeon).", "r²SCAN+rVV10 single point, 80 runs: from 4 s (32 atoms, 12 k-points) to 20 s (40 atoms, 18 k-points) on 16 vCPUs, summing to 13 min.", "r²SCAN+rVV10 single point, 14 runs (24 atoms, 12 k-points): 9 to 26 s each on 4 vCPUs, summing to 2.8 min.", "r²SCAN DFPT permittivity and Born charges with their ground state (8 atoms, 100 k-points, further k-points of its own for the field's response): 10 s on 16 vCPUs (Intel Xeon).", "phono3py and FourPhonon, phonon Boltzmann transport with three-phonon scattering and randomly sampled four-phonon processes, after a fit of force constants to given forces (8 atoms, 1,445 three-phonon q-points): 3.2 min on 16 vCPUs (Intel Xeon).", "Together these used 4.5 vCPU-hours."]}}